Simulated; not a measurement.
{"formula": "Sr2AgNpO6", "space_group": "C2/m", "property": "magnetic ground state among collinear orders", "method": {"name": "r²SCAN", "program": "dft", "known_error": "On compounds of Ce, Yb and the actinides in our tests, it told rightly whether a magnet has a net moment or is an antiferromagnet in 29 of 41, and gave moments to 30 of 43 that have no magnetic order."}, "notes": ["The moments are spins alone, and a site's is that within a sphere whose radius is about 0.4 of its atom's shortest bond.", "A label such as O2 counts that element's sites, in the structure's order.", "The values with spin–orbit coupling rest on a further run, with no atom moved and the spins started along c. All the others leave it out. A small change in an actinide's spin doesn't show that the coupling matters little.", "A partly filled 5f shell has several states in r²SCAN, and a calculation can end in one that is up to 0.1 eV per atom above the lowest, with another gap and another ranking of the magnetic orders.", "The moments on neptunium are the spins alone, without the orbital moment, which opposes the spin and is usually as large or larger. The real moments on neptunium, and their order, may be quite different, or they may vanish.", "r²SCAN puts the filled 5f levels of neptunium too high and the empty ones too low, so the real gap may be much wider than r²SCAN's, as it was by 1.5 to 2 eV in our tests of three dioxides."], "caution": "Some of these results are doubtful; see the notes after them.", "structure": {"cell": {"a": 10.745, "b": 5.763, "c": 5.822, "beta": 123.21}, "sites": [["Ag", "2a", 0, 0, 0], ["Sr", "4i", 0.2518, 0, 0.7241], ["Np", "2d", 0, 0.5, 0.5], ["O", "4i", 0.292, 0, 0.1837], ["O", "8j", 0.0635, 0.2506, 0.3183]], "relaxed_in": "r²SCAN", "starting_structure": "a calculated one from the Alexandria database"}, "values": {"magnetic_order": "antiferromagnetic", "kind_of_order_is_decided_in_this_method": true, "net_moment_μB_per_formula_unit": 0.0, "site_moments_μB": {"Ag": [0.4, -0.4], "Np": [1.07, -1.07], "O2": [0.07, -0.07]}, "with_spin_orbit": {"sizes_of_spin_moments_μB": {"Ag": 0.4, "Np": 1.0}}, "without_it_on_the_same_k_points": {"sizes_of_spin_moments_μB": {"Ag": 0.4, "Np": 1.07}}, "list_of_orders": [{"order": "the ground state's order (spins opposed in none of the Ag–Np pairs at 4.10 Å and all at 4.49 Å)", "energy_meV_per_magnetic_atom": -1.2}, {"order": "parallel spins", "energy_meV_per_magnetic_atom": 0}, {"order": "spins opposed in 1/4 of the Ag–Np pairs at 4.10 Å and half at 4.49 Å", "energy_meV_per_magnetic_atom": 7.4}, {"order": "spins opposed in half of the Ag–Np pairs at 4.10 Å and all at 4.49 Å", "energy_meV_per_magnetic_atom": 11.5}, {"order": "Ag opposed to Np (spins opposed in all of the Ag–Np pairs at 4.10 Å and all at 4.49 Å)", "energy_meV_per_magnetic_atom": 52}]}, "ground_state": {"method": "r²SCAN", "program": "dft", "energy_above_hull_meV_per_atom": 48}, "notes_on_the_results": {"notes": ["By their coarse meshes of k-points, the list's energies can be several meV off.", "Spins are parallel out to 4.10 Å, and opposed in all of the Ag–Np pairs at 4.49 Å and in none of the Ag–Ag pairs at 5.76 Å. The spins form alternating (100) layers, 4.5 Å apart. The pairs that O bridges at over 140° are Ag–O–Np at 4.10 Å (149°), all parallel; and Ag–O–Np at 4.49 Å (148°), all opposed.", "This is the lowest state found from 11 collinear starts. The list's distances and energies, per Ag or Np atom, are from rougher runs with fewer k-points, on the structure relaxed from parallel spins. With the full k-points, and relaxed only where that promised a gain, this state lies 1.2 meV per Ag or Np atom below parallel spins. Relaxing this order promised next to no gain, so its structure is the one to which the parallel start relaxed. The list leaves out further states, from +12.5 up. In the list, the state at +52 is a metal."]}}